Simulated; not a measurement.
{"formula": "La5SnGe2", "space_group": "I4/mcm", "property": "magnetic ground state among collinear orders", "method": {"name": "r²SCAN", "program": "dft", "known_error": "On metals with no moment on V to Ni or in an f shell in our tests, it told rightly whether a magnet has a net moment or is an antiferromagnet in 4 of 7, gave moments to 7 of 18 that have no magnetic order, and made weak magnets' moments several times too large. Its competing phases and elements may have used any of our builds. Put on one zero, their energies agreed within 0.13 meV per atom in nine of ten, but about one magnetic run in fifty ended in another state."}, "notes": ["The moments are spins alone, and a site's is that within a sphere whose radius is about 0.4 of its atom's shortest bond.", "A label such as La1 counts that element's sites, in the structure's order.", "The values with spin–orbit coupling rest on a further run, with no atom moved and the spins started along c. All the others leave it out.", "The polarisation is averaged over about 0.1 eV.", "r²SCAN can give a metal moments that are too large, or that the real one lacks, and can choose the wrong order."], "caution": "Some of these results are doubtful; see the notes after them.", "structure": {"cell": {"a": 8.372, "c": 14.426}, "sites": [["La", "4c", 0, 0, 0], ["La", "16l", 0.1576, 0.6576, 0.1406], ["Sn", "4a", 0, 0, 0.25], ["Ge", "8h", 0.3523, 0.8523, 0]], "relaxed_in": "r²SCAN", "starting_structure": "a calculated one from the Alexandria database"}, "values": {"magnetic_order": "ferromagnetic", "kind_of_order_is_decided_in_this_method": false, "net_moment_μB_per_formula_unit": 2.75, "magnetisation_T": 0.13, "site_moments_μB": {"La1": 0.16, "La2": 0.21, "Sn": -0.05, "Ge": -0.05}, "spin_polarisation_at_fermi_level_percent": 61, "with_spin_orbit": {"sizes_of_spin_moments_μB": {"La": 0.2}, "net_spin_moment_μB_per_formula_unit": 2.77}, "without_it_on_the_same_k_points": {"sizes_of_spin_moments_μB": {"La": 0.2}, "net_spin_moment_μB_per_formula_unit": 2.76}, "list_of_orders": [{"order": "parallel spins", "energy_meV_per_magnetic_atom": 0}, {"order": "no moments", "energy_meV_per_magnetic_atom": 28}]}, "ground_state": {"method": "r²SCAN", "program": "dft", "energy_above_hull_meV_per_atom": 14}, "notes_on_the_results": {"notes": ["A rougher run with slight opposed spins ended close enough in energy to parallel spins that those may not be the lowest, so the kind of order isn't decided.", "By their coarse meshes of k-points, the list's energies can be several meV off.", "This is the lowest state found from 15 collinear starts. The list's distances and energies, per La, are from rougher runs with fewer k-points, on the structure relaxed from parallel spins. With the two compared states relaxed and with the full k-points, the best other state lies 25 meV per La higher. One rougher run, whose opposed spins are slight within the atomic spheres, ended 4.3 meV per La above parallel spins, and isn't counted among the other states. So parallel spins may lead by less or not at all."]}}